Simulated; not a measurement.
{"material": "amorphous SiO₂/largely crystalline HfO₂ with an oxide layer of 75% Sc and 25% La", "family": "dipole layers between amorphous silica and largely crystalline hafnia", "design": {"dopant": "La", "codopant": "Sc", "share": 75}, "added_cations_1e14_per_cm2": {"La": 1.81, "Sc": 5.44}, "method": "Learned potentials made this structure. NEP89 quenched the two films, and PET-MAD relaxed them, and then, with every mass set to 25 u, melted the middle of the stack at 5000 K, held it at 3200 K for 4.5 ps, cooled it to 1400 K in 9 ps and then to 100 K, and relaxed it. r²SCAN at 500 eV (PAW, Γ point, dipole correction) then relaxed it for up to 12 steps, towards 0.12 eV/Å. Atoms tagged 0 stayed where the potentials put them, and those tagged 2 moved as one body. The undoped stacks' and crystalline oxides' values were calculated beforehand in the DFT code, with the same PAW files. A threshold shift is the vacuum step of a blank, which is the same stack with a layer of HfO₂, less this stack's.", "check_against_measurements": "This method missed its check: for six elements, differences between mean shifts were 0.32 V off, where 0.25 was allowed and predicting no change gives 0.44. That supports a large change's direction, and not its size. The other quantities are unchecked. Measured with Sc alone, in other stacks: −0.05 V for a whole film of its oxide, with fixed charge taken out (Adachi et al., ECS Transactions 11(4), 157, 2007).", "limits": "There is no silicon channel, gate metal or fixed charge, and the layer was put at the interface by hand. The potentials have no explicit long-range electrostatics. PET-MAD's energies favour large dipoles more than r²SCAN's do, so it probably exaggerates differences between layers. The slab's free faces can set its gap. The melt's height is fixed by an assumed volume for each oxide, which the added thickness mostly repeats.", "note": "This is one small glass. Its step scatters from glass to glass by 0.6 to 1.2 V, depending on the layer, so only the mean of many is a prediction. A state's shares are as the DFT code divides it among the atoms, and another division would give other shares.", "zero_of_the_shifts": "The blank only adds HfO₂ to HfO₂, which should shift nothing, yet its vacuum step lies 0.26 ± 0.05 V from that of the stack with no layer, for an unknown cause. So the zero of these shifts is unsure by about that much, and those from the blank were mostly more negative than the measured ones.", "threshold_shift_of_all_cells_V": {"mean": -0.344, "standard_error": 0.061, "cells": 128, "mean_from_the_stack_with_no_layer": -0.079}, "r2SCAN": {"vacuum_step_hafnia_less_silica_eV": -1.824, "slab_gap_eV": 3.999, "highest_filled_state_shares": {"O": 0.91, "Si": 0.04, "Hf": 0.0, "Sc": 0.01, "La": 0.04}, "lowest_empty_state_shares": {"O": 0.39, "Si": 0.0, "Hf": 0.59, "Sc": 0.01, "La": 0.0}, "threshold_shift_V": 0.144, "largest_force_left_eV_per_angstrom": 0.087, "dopants": {"La": {"effective_coordination_number": 4.97, "oxygen_bond_angstrom": 2.384, "share_of_its_oxygens_on_Si": 0.64, "share_of_its_oxygens_on_Hf": 0.55}, "Sc": {"effective_coordination_number": 4.95, "oxygen_bond_angstrom": 2.08, "share_of_its_oxygens_on_Si": 0.36, "share_of_its_oxygens_on_Hf": 0.72}}, "Si_O_Si_bridges": 40, "oxygens_on_one_Si": 16, "O_O_bonds": 0}, "structure_from_the_learned_potentials": {"cell_angstrom": [10.5, 10.5, 29.0], "elements": "O O Si O O Si O Si Si O O O Si O O O O O O O O O O Si O O O O O Si Si O Si Si O O O O Si O O O O Si Si O Si Si Si O O Si Si O Si O O O Si O O O Si O Si O O Si O O O Si O O Hf O O O Hf O Hf O O O O O O Hf O O Hf O O O O O Hf O Hf O Hf O Hf O Hf Hf O Hf Hf Hf O Hf O O Hf O O Hf O Hf O Hf O O O O O O O O Hf Hf O Hf O O O O Hf O Hf O O O Sc O Sc O O O Sc Sc La O O Sc O O O La O O O Sc", "tags": "10111001000001111011110001100110010111100010001010000010110100100001101012122121121112211211112112221122221222212121212211221221111211122221121211111111111111111111", "positions_angstrom": [[7.539, 6.584, 13.68], [4.267, 9.809, 8.801], [3.337, 1.177, 11.629], [9.73, 2.5, 13.614], [2.315, 0.881, 12.875], [1.011, 0.326, 6.754], [6.202, 9.382, 6.88], [9.599, 10.078, 11.844], [4.406, 6.244, 7.222], [1.91, 1.123, 5.652], [3.037, 5.492, 7.613], [6.726, 3.792, 5.193], [10.164, 8.204, 6.641], [0.975, 6.734, 10.263], [0.206, 8.999, 11.482], [2.926, 7.585, 19.532], [8.877, 3.509, 11.417], [7.624, 4.59, 7.611], [2.456, 8.721, 10.17], [10.066, 1.063, 11.361], [2.886, 5.176, 11.653], [2.585, 0.806, 10.253], [8.337, 10.475, 7.871], [10.288, 6.881, 9.182], [7.386, 8.302, 8.919], [1.962, 3.923, 9.375], [8.206, 9.53, 11.117], [5.408, 3.419, 7.474], [9.9, 5.67, 8.176], [9.69, 7.615, 18.993], [6.31, 7.43, 13.085], [10.489, 1.35, 7.459], [3.357, 1.663, 6.179], [2.302, 3.892, 10.958], [8.288, 2.269, 6.539], [0.953, 3.346, 11.726], [2.136, 7.736, 12.625], [4.873, 6.743, 13.404], [7.801, 8.054, 10.451], [9.252, 4.658, 5.689], [2.946, 2.609, 7.46], [0.332, 9.541, 6.028], [2.467, 5.524, 17.669], [2.288, 4.052, 7.788], [7.985, 3.82, 6.221], [8.599, 2.178, 9.175], [7.757, 2.734, 10.453], [4.647, 9.438, 7.26], [2.759, 10.024, 9.316], [0.233, 6.815, 6.006], [1.908, 10.267, 7.978], [6.268, 4.406, 8.464], [8.918, 1.454, 7.777], [4.84, 5.424, 5.856], [2.941, 0.831, 14.382], [10.433, 8.205, 8.255], [9.087, 10.243, 13.371], [6.624, 3.805, 9.92], [7.622, 9.087, 7.534], [9.019, 7.015, 10.264], [4.16, 0.255, 6.407], [5.475, 5.844, 8.431], [10.109, 2.548, 12.016], [4.175, 7.852, 7.013], [10.364, 5.351, 6.644], [8.543, 8.26, 6.481], [1.026, 4.237, 6.787], [1.477, 7.989, 11.216], [6.609, 7.582, 11.445], [4.233, 2.712, 5.263], [7.144, 1.629, 11.408], [5.255, 3.833, 5.878], [0.182, 6.726, 18.03], [6.703, 0.78, 23.747], [6.846, 2.529, 19.691], [6.706, 4.28, 23.757], [1.452, 0.778, 23.748], [8.036, 0.991, 19.209], [2.748, 9.521, 23.378], [6.237, 8.93, 13.75], [9.238, 3.753, 17.416], [9.474, 2.528, 21.988], [3.382, 9.674, 18.096], [6.794, 0.881, 14.559], [6.3, 3.683, 14.097], [9.145, 7.78, 23.8], [6.752, 6.027, 21.795], [5.678, 2.497, 15.68], [5.607, 4.213, 20.172], [6.748, 9.53, 21.79], [6.704, 5.903, 19.7], [3.582, 9.806, 14.668], [4.923, 0.765, 16.519], [5.803, 7.77, 20.065], [6.752, 2.537, 21.793], [5.354, 5.971, 18.195], [8.767, 1.093, 14.802], [1.5, 6.024, 21.795], [2.75, 2.524, 23.381], [6.704, 7.781, 23.749], [4.539, 7.891, 18.23], [0.345, 4.317, 20.075], [8.0, 9.527, 23.374], [4.22, 9.523, 21.988], [0.086, 0.778, 22.274], [8.001, 2.526, 23.378], [2.48, 5.706, 14.75], [8.001, 6.027, 23.38], [2.749, 6.022, 23.383], [0.085, 7.777, 22.274], [3.894, 7.774, 23.805], [4.257, 0.974, 18.474], [3.898, 4.273, 23.807], [6.026, 9.265, 17.905], [5.334, 7.775, 22.278], [8.432, 6.677, 19.298], [4.223, 6.025, 21.995], [9.81, 0.41, 18.356], [1.452, 7.774, 23.75], [0.089, 4.278, 22.278], [0.037, 2.424, 18.056], [1.647, 5.948, 19.624], [9.145, 0.775, 23.799], [9.472, 9.528, 21.982], [8.915, 9.05, 18.828], [3.893, 0.769, 23.801], [1.503, 2.534, 21.794], [2.878, 4.328, 19.841], [0.303, 0.845, 20.144], [4.36, 7.926, 16.226], [1.228, 6.093, 16.205], [5.339, 4.277, 22.282], [2.847, 0.887, 19.965], [1.582, 2.582, 19.658], [5.606, 0.783, 20.059], [4.225, 2.527, 21.994], [1.498, 9.525, 21.791], [9.148, 4.275, 23.801], [5.334, 0.775, 22.275], [8.066, 2.868, 16.078], [4.126, 4.255, 18.116], [1.456, 4.277, 23.756], [0.291, 7.756, 20.199], [9.473, 6.027, 21.991], [6.996, 9.608, 19.6], [10.008, 4.96, 16.022], [6.501, 0.149, 12.521], [7.912, 4.099, 18.884], [4.056, 2.03, 14.406], [4.524, 4.039, 16.168], [3.152, 7.625, 14.252], [5.445, 9.543, 15.651], [4.054, 4.458, 13.487], [1.77, 0.851, 15.493], [1.476, 7.966, 15.639], [1.974, 9.556, 19.758], [3.489, 2.799, 11.45], [9.299, 0.279, 16.438], [2.973, 2.504, 18.07], [8.294, 4.563, 13.935], [0.861, 9.676, 18.077], [5.631, 2.637, 18.075], [4.7, 0.386, 11.901], [2.06, 9.66, 16.463]]}, "structure_after_r2SCAN": {"cell_angstrom": [10.5, 10.5, 29.0], "elements": "O O Si O O Si O Si Si O O O Si O O O O O O O O O O Si O O O O O Si Si O Si Si O O O O Si O O O O Si Si O Si Si Si O O Si Si O Si O O O Si O O O Si O Si O O Si O O O Si O O Hf O O O Hf O Hf O O O O O O Hf O O Hf O O O O O Hf O Hf O Hf O Hf O Hf Hf O Hf Hf Hf O Hf O O Hf O O Hf O Hf O Hf O O O O O O O O Hf Hf O Hf O O O O Hf O Hf O O O Sc O Sc O O O Sc Sc La O O Sc O O O La O O O Sc", "tags": "10111001000001111011110001100110010111100010001010000010110100100001101012122121121112211211112112221122221222212121212211221221111211122221121211111111111111111111", "positions_angstrom": [[7.671, 6.62, 13.626], [4.267, 9.809, 8.801], [3.4, 1.173, 11.567], [9.852, 2.485, 13.538], [2.418, 0.929, 12.85], [1.011, 0.326, 6.754], [6.202, 9.382, 6.88], [9.68, 10.069, 11.777], [4.406, 6.244, 7.222], [1.91, 1.123, 5.652], [3.037, 5.492, 7.613], [6.726, 3.792, 5.193], [10.164, 8.204, 6.641], [0.981, 6.679, 10.248], [0.258, 8.979, 11.384], [3.14, 7.58, 19.369], [8.977, 3.52, 11.362], [7.624, 4.59, 7.611], [2.482, 8.643, 10.07], [10.132, 1.055, 11.276], [2.981, 5.173, 11.594], [2.561, 0.756, 10.258], [8.337, 10.475, 7.871], [10.288, 6.881, 9.182], [7.386, 8.302, 8.919], [1.957, 3.919, 9.362], [8.253, 9.545, 11.092], [5.408, 3.419, 7.474], [9.9, 5.67, 8.176], [9.902, 7.626, 18.819], [6.424, 7.427, 13.029], [10.489, 1.35, 7.459], [3.357, 1.663, 6.179], [2.382, 3.891, 10.916], [8.288, 2.269, 6.539], [1.054, 3.327, 11.702], [2.196, 7.748, 12.555], [4.999, 6.724, 13.322], [7.836, 8.07, 10.43], [9.252, 4.658, 5.689], [2.946, 2.609, 7.46], [0.332, 9.541, 6.028], [2.652, 5.516, 17.494], [2.288, 4.052, 7.788], [7.985, 3.82, 6.221], [8.599, 2.178, 9.175], [7.802, 2.77, 10.448], [4.647, 9.438, 7.26], [2.759, 9.998, 9.3], [0.233, 6.815, 6.006], [1.908, 10.267, 7.978], [6.268, 4.406, 8.464], [8.918, 1.454, 7.777], [4.84, 5.424, 5.856], [3.125, 0.866, 14.318], [10.433, 8.205, 8.255], [9.255, 10.22, 13.323], [6.653, 3.833, 9.93], [7.622, 9.087, 7.534], [9.036, 7.016, 10.262], [4.16, 0.255, 6.407], [5.475, 5.844, 8.431], [10.202, 2.532, 11.939], [4.175, 7.852, 7.013], [10.364, 5.351, 6.644], [8.543, 8.26, 6.481], [1.026, 4.237, 6.787], [1.521, 7.951, 11.15], [6.647, 7.582, 11.397], [4.233, 2.712, 5.263], [7.211, 1.678, 11.429], [5.255, 3.833, 5.878], [0.395, 6.762, 17.847], [6.947, 0.788, 23.574], [7.051, 2.537, 19.514], [6.95, 4.288, 23.584], [1.696, 0.786, 23.574], [8.23, 1.002, 19.0], [2.991, 9.529, 23.205], [6.35, 8.932, 13.666], [9.464, 3.75, 17.28], [9.717, 2.536, 21.814], [3.595, 9.678, 17.962], [6.939, 0.843, 14.487], [6.524, 3.678, 13.992], [9.388, 7.788, 23.626], [6.995, 6.035, 21.622], [5.891, 2.506, 15.563], [5.835, 4.221, 20.012], [6.992, 9.538, 21.616], [6.927, 5.904, 19.521], [3.734, 9.827, 14.565], [5.082, 0.788, 16.385], [6.034, 7.781, 19.894], [6.996, 2.545, 21.62], [5.568, 5.975, 18.031], [8.912, 1.086, 14.715], [1.744, 6.032, 21.622], [2.994, 2.532, 23.208], [6.948, 7.789, 23.575], [4.749, 7.889, 18.067], [0.552, 4.327, 19.89], [8.243, 9.535, 23.2], [4.464, 9.531, 21.814], [0.33, 0.786, 22.1], [8.244, 2.534, 23.204], [2.652, 5.712, 14.606], [8.244, 6.035, 23.207], [2.992, 6.03, 23.209], [0.329, 7.785, 22.101], [4.137, 7.782, 23.632], [4.452, 0.994, 18.322], [4.142, 4.28, 23.634], [6.232, 9.272, 17.725], [5.578, 7.782, 22.104], [8.655, 6.666, 19.098], [4.466, 6.033, 21.821], [10.026, 0.417, 18.205], [1.696, 7.782, 23.577], [0.333, 4.286, 22.104], [0.26, 2.418, 17.893], [1.852, 5.953, 19.445], [9.388, 0.783, 23.625], [9.715, 9.536, 21.809], [9.121, 9.059, 18.688], [4.136, 0.777, 23.627], [1.746, 2.542, 21.621], [3.094, 4.347, 19.678], [0.516, 0.859, 19.983], [4.536, 7.928, 16.086], [1.403, 6.1, 16.041], [5.583, 4.285, 22.108], [3.056, 0.895, 19.813], [1.801, 2.591, 19.486], [5.822, 0.793, 19.891], [4.469, 2.535, 21.821], [1.742, 9.533, 21.618], [9.392, 4.283, 23.628], [5.578, 0.783, 22.102], [8.265, 2.845, 15.986], [4.322, 4.278, 17.936], [1.699, 4.285, 23.582], [0.498, 7.749, 20.032], [9.716, 6.035, 21.818], [7.203, 9.621, 19.424], [10.181, 4.957, 15.869], [6.554, 0.16, 12.448], [8.115, 4.103, 18.717], [4.27, 2.033, 14.27], [4.714, 4.053, 16.002], [3.305, 7.642, 14.12], [5.626, 9.57, 15.54], [4.23, 4.434, 13.384], [2.001, 0.916, 15.474], [1.668, 7.97, 15.513], [2.2, 9.548, 19.598], [3.58, 2.786, 11.343], [9.556, 0.247, 16.289], [3.177, 2.522, 17.919], [8.506, 4.619, 13.859], [1.06, 9.656, 17.952], [5.83, 2.654, 17.91], [4.758, 0.36, 11.789], [2.241, 9.663, 16.336]]}, "run_times": ["melt and quench of 2 cells with the learned potential PET-MAD, 64 runs (164 atoms): 1,986 to 5,424 s each on 4 vCPUs (AMD EPYC, Intel Xeon).", "r²SCAN relaxation, 128 runs (164 atoms): 110 to 802 s each on 16 vCPUs (AMD EPYC, Intel Xeon).", "HSE06 single point, 4 runs (164 atoms): 373 to 626 s each on 16 vCPUs (AMD EPYC, Intel Xeon)."]}